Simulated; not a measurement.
{"formula": "Mg4Ag3Sn", "space_group": "R-3m", "property": "relaxed structure and formation energy", "method": {"name": "r²SCAN", "program": "dft", "known_error": "On alloys and other crystals with few anions or none in our tests, it missed measured formation enthalpies by 0.05 eV per atom and volumes by 1.5% on average. Its competing phases and elements may have used any of our builds. Put on one zero, their energies agreed within 0.13 meV per atom in nine of ten, but about one magnetic run in fifty ended in another state."}, "notes": ["A learned potential took the relaxation's first steps, and DFT finished it. No distortion of lower symmetry was looked for, except any that an order of spins or orbitals brings, so the crystal may be unstable against one.", "The values with spin–orbit coupling rest on a further run, with no atom moved. All the others leave it out.", "The hull is built from a list of measured and predicted phases of these elements, in the same method. Most of those were relaxed by a learned potential and then loosely by DFT, which in a few left the potential's cell as it was.", "In our tests the cohesive energies of 22 transition metals missed by 0.4 eV per atom on average, and a compound carries its elements' errors in proportion.", "The states at the Fermi level are averaged over about 0.1 eV.", "A label such as Mg1 counts that element's sites, in the structure's order.", "The formation energy is relative to hcp Mg, fcc Ag and grey Sn.", "Our list of phases has no other structure of this formula, so none was compared.", "r²SCAN puts grey tin, the reference for Sn, about 0.1 eV per atom too far below white tin, the metal (against the real difference in Mehl et al., arXiv:2010.07168). So a metal's formation energy can be about 0.1 eV too high for each Sn atom, as our fit to measured intermetallics also finds, with a wide scatter. That changes its energy above the hull only where elemental Sn is a competing phase."], "values": {"formation_energy_eV_per_atom": -0.165, "energy_above_hull_meV_per_atom": 45, "cohesive_energy_eV_per_atom": 2.5, "band_gap_eV": 0.0, "states_at_fermi_level_per_eV_per_atom": 0.29, "unenhanced_sommerfeld_coefficient_mJ_per_K2_per_mol_of_atoms": 0.68, "density_g_per_cm3": 5.79, "volume_Å3_per_atom": 19.33, "magnetic_order": "none", "formation_energy_with_spin_orbit_eV_per_atom": -0.165, "band_gap_with_spin_orbit_eV": 0.0, "states_at_fermi_level_with_spin_orbit_per_eV_per_atom": 0.29, "dimensions_of_bonding": 3, "is_polar": false, "nearest_neighbours_Å": {"Mg–Ag": 2.79, "Mg–Sn": 2.97}, "neighbours": {"Mg1": "5 Ag (1 at 2.82, 3 at 2.90 and 1 at 3.21 Å), 3 Sn at 2.97 Å and 3 Mg at 3.34 Å", "Mg2": "7 Ag (1 at 2.79, 3 at 2.89 and 3 at 2.91 Å), 1 Sn at 3.05 Å and 6 Mg (3 at 3.29 and 3 at 3.34 Å)", "Ag1": "8 Mg (2 at 2.82 and 6 at 2.89 Å) and 6 Ag at 3.33 Å", "Ag2": "8 Mg at 2.79 to 3.21 Å, 3 Ag at 3.33 Å and 3 Sn at 3.44 Å", "Sn": "8 Mg (6 at 2.97 and 2 at 3.05 Å) and 6 Ag at 3.44 Å"}, "lowest_mixture_of_other_formulas": [{"formula": "MgAg", "space_group": "Pm-3m", "share_of_atoms": 0.625, "formation_energy_eV_per_atom": -0.211, "structure_is_from": "the Materials Project"}, {"formula": "Mg2Sn", "space_group": "Fm-3m", "share_of_atoms": 0.188, "formation_energy_eV_per_atom": -0.26, "structure_is_from": "the Materials Project"}, {"formula": "MgAgSn", "space_group": "F-43m", "share_of_atoms": 0.188, "formation_energy_eV_per_atom": -0.153, "structure_is_by_analogy": true}], "energy_above_that_mixture_meV_per_atom": 45}, "structure": {"cell": {"a": 4.753, "c": 23.711}, "sites": [["Mg", "6c", 0, 0, 0.1188], ["Mg", "6c", 0, 0, 0.3716], ["Ag", "3a", 0, 0, 0], ["Ag", "6c", 0, 0, 0.254], ["Sn", "3b", 0, 0, 0.5]], "relaxed_in": "r²SCAN", "before_relaxation": {"source": "a calculated one from the Alexandria database", "space_group": "R-3m", "cell": {"a": 4.812, "c": 23.648}, "sites": [["Mg", "6c", 0, 0, 0.1196], ["Mg", "6c", 0, 0, 0.3712], ["Ag", "3a", 0, 0, 0], ["Ag", "6c", 0, 0, 0.2524], ["Sn", "3b", 0, 0, 0.5]]}}, "notes_on_the_results": {"notes": ["The relaxed crystal is itself among the listed phases, one from Alexandria.", "No lower state came from starting with parallel spins."]}, "run_times": {"relaxation_and_ground_state": ["The learned potential PET-MAD, first guess at the structure, which DFT may not use (8 atoms): 10 s on 4 vCPUs (AMD EPYC).", "r²SCAN single point, 5 runs (8 atoms): from 6 s (242 k-points, light settings) to 13 s (784 k-points) on 4 vCPUs (AMD EPYC), summing to 47 s.", "r²SCAN relaxation (8 atoms, 256 k-points, 5 steps): 16 s on 4 vCPUs (AMD EPYC).", "r²SCAN relaxation (8 atoms, 784 k-points, 4 steps): 11 s on 16 vCPUs (AMD EPYC).", "r²SCAN single point with band energies (8 atoms, 256 k-points, bands at 154 k-points): 18 s on 4 vCPUs (AMD EPYC).", "r²SCAN single point with density of states (8 atoms, 108 k-points, 864-point k-mesh for the density of states): 14 s on 4 vCPUs (AMD EPYC).", "r²SCAN+SOC single point with density of states (8 atoms, 108 k-points, 864-point k-mesh for the density of states): 14 s on 16 vCPUs (AMD EPYC).", "Together these used 14 vCPU-minutes."]}}